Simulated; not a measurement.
{"formula": "SrB2Se6", "space_group": "Cmc2_1", "property": "piezoelectric response", "method": {"name": "r²SCAN+rVV10, from the Berry phases and stresses of strained cells, the Born charges and the vibrations at Γ, at 0 K, with the response to a field in r²SCAN", "program": "dft", "known_error": "In our tests of r²SCAN on three crystals like wurtzite, d₃₃ was 2 to 20% from the measured one, and a soft crystal's coefficients, or those whose electrons' and atoms' parts largely cancel, can be much further off."}, "notes": ["The coefficients are the independent ones of one domain, in Voigt's notation, with x along a and y in the plane of a and b. e is for a held strain, and d for a free crystal. Both change sign in the inverted crystal.", "The remaining notes are on the crystal's structure and ground state.", "The gap in r²SCAN+rVV10 is typically 20 to 30% too narrow, by our tests."], "caution": "The crystal's structure or ground state is in some doubt; see the notes after the results.", "structure": {"cell": {"a": 12.31, "b": 6.878, "c": 10.429}, "sites": [["Sr", "4a", 0, 0.2133, 0], ["B", "8b", 0.1074, 0.2818, 0.4418], ["Se", "4a", 0, 0.1561, 0.3109], ["Se", "4a", 0, 0.3477, 0.5905], ["Se", "8b", 0.1776, 0.4858, 0.8547], ["Se", "8b", 0.2071, 0.0924, 0.531]], "relaxed_in": "r²SCAN+rVV10", "starting_structure": "a guess, made by putting other elements into another crystal's structure, and relaxing or resizing it with learned potentials"}, "values": {"largest_longitudinal_e_C_per_m2": 0.21, "largest_longitudinal_d_pC_per_N": 10.0, "largest_shear_d_pC_per_N": 11.2, "size_of_hydrostatic_d_pC_per_N": 2.4, "largest_longitudinal_g_mV_m_per_N": 155, "largest_thickness_coupling_k2_percent": 2.1, "largest_shear_thickness_coupling_k2_percent": null, "largest_clamped_film_e31f_C_per_m2": 0.27, "largest_harvesting_figure_GPa": 1.2, "e_C_per_m2": {"e15": 0.06, "e24": -0.01, "e31": -0.13, "e32": -0.17, "e33": 0.21}, "d_pC_per_N": {"d15": 11.0, "d24": -1.7, "d31": -4.7, "d32": -2.9, "d33": 10.0}, "elastic_constants_GPa": {"C11": 41.4, "C12": 34.5, "C13": 16.9, "C22": 57.0, "C23": 15.5, "C33": 33.0, "C44": 7.0, "C55": 5.1, "C66": 29.8}}, "ground_state": {"method": "r²SCAN+rVV10", "program": "dft", "energy_above_hull_meV_per_atom": 17, "magnetic_order": "none"}, "notes_on_the_results": {"notes": ["The longitudinal e is largest in size along c, at +0.21 C/m². Of that, −0.11 comes from the electrons with the atoms held, and +0.32 from the atoms' shifts, to which the vibration at 50 cm⁻¹ (71% Se and 28% Sr, by kinetic energy) gives +0.21.", "A plate's most nearly longitudinal thickness vibration has a coupling k² of up to 2.1%, with the plate's normal along c. Along it, the static permittivity with the cell held is 7.0, and the stiffness against stretching is 33 GPa. A shear thickness vibration's k² is too unsure to count as a result, since a small error in the forces would change it by more than a quarter.", "In a film that its substrate holds in the plane, the transverse coefficient e₃₁,f, which is the charge on its faces for a stretch in the plane, is up to 0.27 C/m² in size, with the film's normal along c. With that normal, e₃₁,f is −0.27 C/m² for a stretch along (x, y, z) = (0.00, 1.00, 0.00), against −0.23 for one across that. Of the −0.27, +0.13 comes from the electrons with the atoms held, and −0.40 from the atoms' shifts, to which the vibration at 50 cm⁻¹ (71% Se and 28% Sr, by kinetic energy) gives −0.27. The harvesting figure e₃₁,f²/ε is up to 1.2 GPa, with the normal along c, where the film's relative permittivity is 7.1.", "In size, the largest longitudinal d is 10.0 pC/N, along c. The largest voltage coefficient g of a plate with electrodes on its faces, which is d over the free crystal's permittivity, both along its normal, is 155 mV m/N, along c. The largest shear coefficient of any cut is 11.2 pC/N in size, with the field along (x, y, z) = (0.91, 0.00, 0.42), and the shear in a plane that contains the field. The hydrostatic coefficient, which is the polarisation that an equal pressure on all sides gives, is 2.4 pC/N in size. The least principal strain coefficient for a field along the polar axis is too unsure to count as a result, since a small error in the forces would change it by more than a quarter. The smaller entries of d are as uncertain, though the largest is firm.", "Those oversensitive figures came out as follows: the shear k² 2.8% and the least principal strain coefficient −4.7 pC/N.", "The remaining notes are on the crystal's structure and ground state.", "Learned potentials relaxed some other structures of this formula and put them higher, and DFT didn't calculate them, so one may still be lower."]}, "run_times": {"this_property": ["r²SCAN+rVV10 finite-difference Γ-point phonons with their ground state (18 atoms, 48 k-points): 7.1 min on 16 vCPUs (Intel Xeon).", "r²SCAN DFPT permittivity and Born charges with their ground state (18 atoms, 48 k-points, further k-points of its own for the field's response): 32 s on 16 vCPUs (AMD EPYC).", "r²SCAN+rVV10 single point with Berry-phase polarisation (18 atoms, 48 k-points): 38 s on 4 vCPUs (Intel Xeon).", "r²SCAN+rVV10 single point with Berry-phase polarisation, 6 runs (18 atoms, 48 k-points): 13 to 21 s each on 16 vCPUs (Intel Xeon), summing to 1.7 min.", "Together these used 2.5 vCPU-hours."]}}